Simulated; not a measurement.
{"formula": "Ba3Sr5Ti8O24", "space_group": "P4/mmm", "property": "electronic permittivity and Born charges", "method": {"name": "HSE06 perturbation theory, with the ions held, on the structure from r²SCAN", "program": "dft", "known_error": "In our tests of HSE06 on 19 crystals without moments, the electronic permittivity was typically 2% from the measured one, and at worst 35% too low."}, "notes": ["The indices and the reflectance, at normal incidence, hold well below the gap and above the vibrations, and the polarisability is by Clausius and Mossotti's relation. A single permittivity is a mean over directions, and the single index and the reflectance follow from the mean electronic permittivity. The principal indices are listed lowest first, and the birefringence is their spread.", "Tensors have x along a and y in the plane of a and b, and a Born tensor is that of the atom at its site's listed position, with a row for each direction of the field. An element's sites are numbered in the structure's order.", "The remaining notes are on the crystal's structure and ground state.", "The gap in r²SCAN is typically 20 to 30% too narrow, by our tests."], "caution": "Some of these results are doubtful; see the notes after them.", "values": {"electronic_permittivity": 5.21, "refractive_index": 2.28, "principal_refractive_indices": [2.283, 2.283, 2.284], "birefringence": 0.001, "reflectance_below_the_gap": 0.153, "electronic_polarisability_Å3_per_formula_unit": 68.2, "electronic_permittivity_tensor": [[5.21, 0, 0], [0, 5.21, 0], [0, 0, 5.21]], "born_charges_e": [{"site": "Ba1", "mean": 2.73, "tensor": [[2.74, 0, 0], [0, 2.74, 0], [0, 0, 2.71]]}, {"site": "Ba2", "mean": 2.73, "tensor": [[2.73, 0, 0], [0, 2.75, 0], [0, 0, 2.69]]}, {"site": "Sr1", "mean": 2.55, "tensor": [[2.53, 0, 0], [0, 2.53, 0], [0, 0, 2.58]]}, {"site": "Sr2", "mean": 2.56, "tensor": [[2.57, 0, 0], [0, 2.57, 0], [0, 0, 2.52]]}, {"site": "Sr3", "mean": 2.52, "tensor": [[2.52, 0, 0], [0, 2.52, 0], [0, 0, 2.53]]}, {"site": "Sr4", "mean": 2.53, "tensor": [[2.51, 0, 0], [0, 2.53, 0], [0, 0, 2.56]]}, {"site": "Ti", "mean": 6.92, "tensor": [[6.92, -0.01, 0], [-0.01, 6.92, 0], [0.01, 0.01, 6.93]]}, {"site": "O1", "mean": -3.17, "tensor": [[-2.09, 0.07, 0], [0.07, -2.09, 0], [0, 0, -5.33]]}, {"site": "O2", "mean": -3.19, "tensor": [[-1.92, 0.01, 0], [0.01, -1.92, 0], [0, 0, -5.75]]}, {"site": "O3", "mean": -3.17, "tensor": [[-2.03, 0, -0.01], [0, -5.46, 0], [-0.01, 0, -2.02]]}, {"site": "O4", "mean": -3.18, "tensor": [[-1.97, 0, -0.06], [0, -5.6, 0], [-0.05, 0, -1.97]]}]}, "structure": {"cell": {"a": 7.88, "c": 7.879}, "sites": [["Ba", "1a", 0, 0, 0], ["Ba", "2f", 0, 0.5, 0], ["Sr", "1b", 0, 0, 0.5], ["Sr", "1c", 0.5, 0.5, 0], ["Sr", "1d", 0.5, 0.5, 0.5], ["Sr", "2e", 0, 0.5, 0.5], ["Ti", "8r", 0.2513, 0.2513, 0.2538], ["O", "4j", 0.2534, 0.2534, 0], ["O", "4k", 0.2515, 0.2515, 0.5], ["O", "8s", 0.251, 0, 0.2575], ["O", "8t", 0.2528, 0.5, 0.2554]], "relaxed_in": "r²SCAN", "starting_structure": "a calculated one from the Materials Project"}, "ground_state": {"method": "r²SCAN", "program": "dft", "energy_above_hull_meV_per_atom": 5, "magnetic_order": "none"}, "notes_on_the_results": {"notes": ["The structure's stability wasn't tested in HSE06. In r²SCAN a vibration at Γ is imaginary, at 147i cm⁻¹."]}, "run_times": {"this_property": ["HSE06 single point (40 atoms, 3×3×3 k-mesh): 55 s on 16 vCPUs (Intel Xeon).", "HSE06 DFPT permittivity and Born charges with their ground state (40 atoms, 3×3×3 k-mesh, further k-points of its own for the field's response): 3.6 min on 32 vCPUs (Intel Xeon).", "Together these used 2.2 vCPU-hours."]}}